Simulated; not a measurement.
{"formula": "SrAgSn", "space_group": "P-6m2", "property": "relaxed structure and formation energy", "method": {"name": "r²SCAN", "program": "dft", "known_error": "On alloys and other crystals with few anions or none in our tests, it missed measured formation enthalpies by 0.05 eV per atom and volumes by 1.5% on average. Its competing phases and elements may have used any of our builds. Put on one zero, their energies agreed within 0.13 meV per atom in nine of ten, but about one magnetic run in fifty ended in another state."}, "notes": ["A learned potential took the relaxation's first steps, and DFT finished it. No distortion of lower symmetry was looked for, except any that an order of spins or orbitals brings, so the crystal may be unstable against one.", "The values with spin–orbit coupling rest on a further run, with no atom moved. All the others leave it out.", "The hull is built from a list of measured and predicted phases of these elements, in the same method. Most of those were relaxed by a learned potential and then loosely by DFT, which in a few left the potential's cell as it was.", "In our tests the cohesive energies of 22 transition metals missed by 0.4 eV per atom on average, and a compound carries its elements' errors in proportion.", "The states at the Fermi level are averaged over about 0.1 eV.", "The formation energy is relative to fcc Sr (ferromagnetic in r²SCAN, unlike the real metal; the moments lower that metal by about 8 meV per Sr atom), fcc Ag and grey Sn.", "r²SCAN puts grey tin, the reference for Sn, about 0.1 eV per atom too far below white tin, the metal (against the real difference in Mehl et al., arXiv:2010.07168). So a metal's formation energy can be about 0.1 eV too high for each Sn atom, as our fit to measured intermetallics also finds, with a wide scatter. That changes its energy above the hull only where elemental Sn is a competing phase."], "structure": {"cell": {"a": 4.92, "c": 3.962}, "sites": [["Sr", "1a", 0, 0, 0], ["Ag", "1d", "1/3", "2/3", 0.5], ["Sn", "1f", "2/3", "1/3", 0.5]], "relaxed_in": "r²SCAN", "before_relaxation": {"source": "a calculated one from the Alexandria database", "space_group": "P-6m2", "cell": {"a": 4.984, "c": 3.888}, "sites": [["Sr", "1a", 0, 0, 0], ["Ag", "1d", "1/3", "2/3", 0.5], ["Sn", "1f", "2/3", "1/3", 0.5]]}}, "values": {"formation_energy_eV_per_atom": -0.558, "energy_above_hull_meV_per_atom": 20, "cohesive_energy_eV_per_atom": 3.2, "band_gap_eV": 0.0, "states_at_fermi_level_per_eV_per_atom": 0.26, "unenhanced_sommerfeld_coefficient_mJ_per_K2_per_mol_of_atoms": 0.62, "density_g_per_cm3": 6.28, "volume_Å3_per_atom": 27.69, "magnetic_order": "none", "formation_energy_with_spin_orbit_eV_per_atom": -0.559, "band_gap_with_spin_orbit_eV": 0.0, "states_at_fermi_level_with_spin_orbit_per_eV_per_atom": 0.27, "dimensions_of_bonding": 3, "is_polar": false, "nearest_neighbours_Å": {"Ag–Sn": 2.84, "Sr–Ag": 3.46}, "neighbours": {"Sr": "6 Ag at 3.46 Å, 6 Sn at 3.46 Å and 2 Sr at 3.96 Å", "Ag": "3 Sn at 2.84 Å and 6 Sr at 3.46 Å", "Sn": "3 Ag at 2.84 Å and 6 Sr at 3.46 Å"}, "shortest_distances_of_other_pairs_Å": {"Ag–Ag": 3.96, "Sn–Sn": 3.96}, "lowest_mixture_of_other_formulas": [{"formula": "Sr3AgSn3", "space_group": "C2/m", "share_of_atoms": 0.778, "formation_energy_eV_per_atom": -0.699, "structure_is_from": "Alexandria"}, {"formula": "Ag", "share_of_atoms": 0.222}], "energy_above_that_mixture_meV_per_atom": -14}, "notes_on_the_results": {"notes": ["The crystal lies 20 meV per atom above another structure of this formula, one built by analogy with a form of EuAgSn, in space group Imm2. That structure has a formation energy of −0.578 eV per atom and 27.3 Å³ per atom, and is listed with 6 atoms in its primitive cell. On its own mesh of k-points, that structure's gap is zero in r²SCAN.", "No lower state came from starting with parallel spins."]}, "run_times": {"relaxation_and_ground_state": ["The learned potential PET-MAD, first guess at the structure, which DFT may not use (3 atoms): 14 s on 4 vCPUs (AMD EPYC).", "r²SCAN single point, 4 runs (3 atoms): from 4 s (441 k-points, light settings) to 8 s (441 k-points, spin-polarised, light settings) on 4 vCPUs (AMD EPYC), summing to 23 s.", "r²SCAN relaxation (3 atoms, 576 k-points, 5 steps): 9 s on 4 vCPUs (AMD EPYC).", "r²SCAN relaxation (3 atoms, 3,332 k-points, 5 steps): 14 s on 16 vCPUs (AMD EPYC).", "r²SCAN single point with band energies (3 atoms, 640 k-points, bands at 234 k-points): 10 s on 4 vCPUs (AMD EPYC).", "r²SCAN single point with density of states (3 atoms, 2,160 k-points): 16 s on 4 vCPUs (AMD EPYC).", "r²SCAN+SOC single point with density of states (3 atoms, 2,160 k-points): 12 s on 16 vCPUs (AMD EPYC).", "Together these used 12 vCPU-minutes."]}}